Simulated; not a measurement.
{"formula": "Bi3Mg2Nb3O14", "space_group": "R-3m", "property": "spin–orbit splittings at the band edges", "method": {"name": "r²SCAN with spin–orbit coupling", "program": "dft", "known_error": "In our tests on 11 semiconductors with no atom heavier than tellurium, r²SCAN's split-off energies were typically 5% under the measured ones (in Carrier and Wei, arXiv:cond-mat/0403409), while its gaps are usually too narrow, and its spin splittings have had only one test against measurement (Sakano et al., arXiv:1205.3005)."}, "notes": ["The bands, and so the gap, were made self-consistent with spin–orbit coupling, with no atom moved.", "The crystal has an inversion, which with time reversal keeps every level twofold, so no band's spins are split.", "Coordinates of k are in the reciprocal axes of the conventional cell.", "The remaining notes are on the crystal's structure and ground state.", "With spin–orbit coupling a gap in r²SCAN is usually too narrow, so it needn't be nearer the real one than the gap without."], "values": {"r²SCAN_gap_without_the_coupling_eV": 2.74, "r²SCAN_gap_with_the_coupling_eV": 2.19, "valence_top_at": "zone-boundary point k = (0, 0, 1.5)", "conduction_bottom_at": "zone-boundary point k = (0, 0, 1.5)", "valence_spin_splitting_meV": 0, "valence_spin_splitting_coefficient_α_eV_Å": 0, "conduction_spin_splitting_meV": 0, "conduction_spin_splitting_coefficient_α_eV_Å": 0}, "structure": {"cell": {"a": 7.447, "c": 17.601}, "sites": [["Bi", "9d", 0.5, 0, 0.5], ["Mg", "3a", 0, 0, 0], ["Mg", "3b", 0, 0, 0.5], ["Nb", "9e", 0.5, 0, 0], ["O", "6c", 0, 0, 0.1109], ["O", "18h", 0.1307, 0.8693, 0.6858], ["O", "18h", 0.1444, 0.8556, 0.4434]], "relaxed_in": "r²SCAN", "starting_structure": "a calculated one from the Materials Project"}, "ground_state": {"method": "r²SCAN", "program": "dft", "energy_above_hull_meV_per_atom": 68, "magnetic_order": "none"}, "notes_on_the_results": {"notes": ["Without the coupling, the valence edge at the zone-boundary point k = (0, 0, 1.5) has three levels within 261 meV. With it, the second pair of levels there lies 3.8 meV lower than the first, and the third 265 meV lower. The closest fit to one threefold level has a split-off energy of 5.9 meV. That doesn't count as a value, since unrelated levels can fit so small an energy by chance.", "Without the coupling, the conduction edge isn't a threefold level that lies clear of the other bands, so it gets no split-off energy.", "The remaining notes are on the crystal's structure and ground state.", "Without spin–orbit coupling, a wide gap in r²SCAN of an oxide of Bi is typically within about 10% of the measured edge of absorption."]}, "run_times": {"this_property": ["r²SCAN+SOC single point with band energies (22 atoms, 50 k-points, with a search for the band edges over many further k-points): 14 s on 16 vCPUs (AMD EPYC)."]}}